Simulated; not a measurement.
{"property": "core-level binding energies and their shifts (XPS)", "surface": "amorphous SiO₂ with 4.1 OH per nm²", "species": "What this step leaves on the surface.", "step": "Later ligand exchange, on amorphous SiO₂ with 4.1 OH per nm²: first Mo(NtBu)₂(NMe₂)₂ binds at O–H and loses NMe₂ as HNMe₂; and in this step the grafted group loses NMe₂ as HNMe₂ to another O–H", "equation": "O–H* + O–Mo(NtBu)₂(NMe₂)* → (O)₂Mo(NtBu)₂* + HNMe₂", "notation": "A star marks what is bound to the surface. The atoms before a grafted atom count the surface's hydrogens that its ligands have taken, and it may be bonded to more. NtBu is tert-butylimido and NMe₂ is dimethylamido.", "molecules": ["Mo(NtBu)₂(NMe₂)₂, bis(tert-butylimido)bis(dimethylamido)molybdenum", "HNMe₂, dimethylamine"], "series": ["Core levels after a step on amorphous SiO₂ with 4.1 OH per nm²: first M(NtBu)₂(NMe₂)₂ binds at O–H and loses NMe₂ as HNMe₂; and in this step the grafted group loses NMe₂ as HNMe₂ to another O–H, changing the central atom M"], "slab": "The slab was cut from a glass that the learned potential PET-MAD-S 1.6 quenched from the melt, and that r²SCAN+rVV10 relaxed to zero stress. Its lower part is held, and the cut bonds there are capped with H or OH. That potential chose which silanols to condense, and annealed the top, and r²SCAN+rVV10 then chose among several forms. Here its cell has 60 O, 29 Si, 28 H, Mo, 8 C and 2 N in all, on 1.45 nm², which makes 0.69 of the added species per nm². This is one patch of 1.5 nm² of one glass, whose sites differ from each other and from other patches'. It has strained small rings, and hollows about 5 Å deep. The clean face is metastable, as a rearranged form of a slab of 101 atoms lies about 1.6 eV lower in r²SCAN+rVV10.", "definition": "A binding energy is the energy that takes one electron out of that atom's core shell, with the other electrons relaxed and the nuclei held, as in the main line of an X-ray photoelectron spectrum (XPS). It counts from the clean face's vacuum level, with the substrate's own lines held where they are on the clean face, as spectra are aligned in practice. A measured spectrum counts from the sample's Fermi level, and so lies several eV lower, so it's the distances between the lines here, the substrate's included, that compare with one. A shift is this line less the other, so that a positive one is a higher binding energy. Its initial-state part is the change in the depth of the shell's Kohn–Sham level without a hole, and its final-state part is the rest, which is negative where the hole is better screened. Satellites, multiplets and vibrations are left out.", "method": "Plane-wave PAW DFT in VASP 6.6.1, in r²SCAN, HSE06 and PBEsol, all on that one structure, with a cutoff of 450 eV, real-space projectors, Gaussian smearing of 0.05 eV, the Γ point, and the Coulomb kernel cut off across the vacuum. The PAW files are O, Si_GW, H, Mo_sv, C and N_GW. Each energy is the difference of two self-consistent total energies, with and without the hole (ΔSCF). The hole is spherical and has no spin, and the rest of the core is frozen. The runs have no spin. The electron leaves the slab. Our own classical correction turns the thin slab, with a hole in every cell, into a thick solid with one hole. It treats the hole as a charge in a layered dielectric (after Komsa and Pasquarello, Phys. Rev. Lett. 110, 095505, 2013), whose permittivity is the slab's own answer to a field in r²SCAN. With a hole the bands' fillings are held, with few or no empty bands, so VASP's warnings of too few bands and of their order are expected. The energy is minimised until a step gains under 3 meV, or for at most 16 steps (twice, if those still gain over 30), in PBEsol from the ground state's orbitals, and then in each other functional from the last one's. That aims at the state which grows out of the ground state, though where the hole pulls an empty level down, electrons can drift into it. Charges are Bader's, from critic2, and count the hole's own. They're only a rough guide to a shift, since a hole makes its atom's basin swell, and the border between two atoms of one element moves easily. So a species' gain of Bader electrons overstates what the hole draws from the slab, most of all where its atom is bonded to the surface. A bond here is a distance within about 0.4 Å of the sum of two covalent radii.", "scale": "", "known_errors": "Our lab check was on OH, water and small molecules on oxides, half of them on TiO₂. r²SCAN missed 14 measured shifts between two lines of one element in one sample by 0.30 eV on average, or 11% of their mean size (HSE06 by 0.31 eV and PBEsol by 0.29 eV), and by 1.1 at most, and had the right sign in 14 of the 14 of 0.2 eV or more. It missed 4 distances between lines of unlike elements by 0.34 eV on average, or 0.16% (HSE06 by 0.26 eV and PBEsol by 0.53 eV), and by 0.5 at most. That met our own marks. It had no case like this one, with such a species on this sort of substrate, so these values' errors may be larger. A transition metal's own line in a compound is less sure: r²SCAN missed 6 measured shifts of Ti, Cr, Fe and Co between gases by 0.45 eV on average, or 18% (HSE06 by 0.30 eV). The scale of Mo is set in a metallic crystal, and carries over to other materials less well. On such scales r²SCAN's binding energies of gases were off from measurements by -0.1 to +0.1 eV for Sn, -1.2 to -0.3 eV for Ti, -1.1 to -0.3 eV for Cr, +0.3 to +0.4 eV for Fe and +0.2 to +0.9 eV for Co (at most 0.3%), and no other element was tested. A distance between such a line and another element's has that error too, and shifts between like compounds should be surer. On the molecules by which we chose the PAW files, r²SCAN's shifts differed on average from those of all-electron PySCF, whose whole core relaxes, by 0.17 eV for Mo (3%; 4 molecules; 0.04 eV in the final-state part alone), 0.04 eV for N (1%; 8 molecules; 0.02 eV in the final-state part alone), 0.05 eV for C (1%; 10 molecules; 0.03 eV in the final-state part alone), 0.03 eV for O (2%; 8 molecules; 0.05 eV in the final-state part alone) and 0.18 eV for Si (7%; 6 molecules; 0.11 eV in the final-state part alone). In tests on a few insulators and semiconductors, a line moved by 0.03 eV on average and 0.16 at most with the holes twice as far apart, at the same coverage (21 holes, in PBEsol); by 0.03 eV on average and 0.10 at most with a thicker slab (9 holes, in PBEsol); by 0.01 eV on average and 0.08 at most with a finer k-mesh (15 holes, in PBEsol); by 0.03 eV on average and 0.13 at most with a cutoff of 600 eV and exact projectors (9 holes, in r²SCAN). Between our thin slabs of one compound, the distance of the substrate's own lines from each other varies by up to about 0.4 eV (0.7 in SrTiO₃). No shift of a surface species from a free molecule was checked against measurements, and such a one also has the error of the face's vacuum level. The lines are for this coverage, and include the field of the species in the other cells. In three PBEsol tests outside metals, a quarter of the coverage moved a line by 0.14 to 0.37 eV, or 14 to 27% of the species' change to the vacuum level. A line also depends on its structure: bonds 0.02 Å shorter moved one molecule's Hf 4f by 0.22 eV.", "substrate": {"about": "Its own lines are of a hole on one atom near the clean slab's middle, which is only 5 Å under its outermost atoms, moved by their initial-state shifts to the mean of that element's atoms there.", "binding_energy_eV": {"Si 2p3/2": {"r²SCAN": 108.86, "HSE06": 108.91, "PBEsol": 108.59}, "O 1s": {"r²SCAN": 538.2, "HSE06": 538.17, "PBEsol": 538.16}}, "standard_deviation_of_those_atoms'_levels_in_r²SCAN_eV": {"Si": 0.18, "O": 0.16}, "electronic_permittivity_in_the_slab's_middle_in_r²SCAN": 2.3, "change_of_the_vacuum_level_from_the_clean_face's_in_r²SCAN_eV": -0.57}, "lines": [{"line": "Mo 3d5/2", "atom": "Mo1", "which_is": "Mo in C8H18MoN2, bonded to 2 N, and to 2 O of the surface", "atoms_like_it_with_itself": 1, "bond_lengths_ang": {"N": [1.72, 1.74], "surface O": [1.97, 1.98]}, "height_over_the_clean_face's_outermost_heavy_atom_ang": 0.0, "binding_energy_eV": {"r²SCAN": 236.82, "HSE06": 237.4, "PBEsol": 236.42}, "shifts": [{"from": "free Mo(NtBu)2(NMe2)2's Mo bonded to 4 N", "eV": {"r²SCAN": 1.64, "HSE06": 1.65, "PBEsol": 1.58}, "initial-state_part_in_r²SCAN_eV": 1.99, "final-state_part_in_r²SCAN_eV": -0.35}], "in_r²SCAN": {"bader_charge_without_and_with_the_hole_e": [2.34, 2.05], "species'_gain_of_bader_electrons_with_the_hole": 0.34, "correction_for_the_hole's_images_already_included_eV": 2.47}}, {"line": "N 1s", "atom": "N2", "which_is": "N in C8H18MoN2, bonded to C and Mo", "atoms_like_it_with_itself": 2, "bond_lengths_ang": {"C": [1.45], "Mo": [1.74]}, "height_over_the_clean_face's_outermost_heavy_atom_ang": -0.5, "binding_energy_eV": {"r²SCAN": 403.18, "HSE06": 403.34, "PBEsol": 403.31}, "shifts": [{"from": "free Mo(NtBu)2(NMe2)2's N bonded to C and Mo", "eV": {"r²SCAN": 1.11, "HSE06": 1.14, "PBEsol": 1.03}, "initial-state_part_in_r²SCAN_eV": 1.53, "final-state_part_in_r²SCAN_eV": -0.42}], "in_r²SCAN": {"bader_charge_without_and_with_the_hole_e": [-1.05, -1.0], "species'_gain_of_bader_electrons_with_the_hole": 0.25, "range_of_the_like_atoms'_initial-state_shifts_from_this_one_eV": [0.0, 0.19], "correction_for_the_hole's_images_already_included_eV": 2.43}}, {"line": "C 1s", "atom": "C3", "which_is": "C in C8H18MoN2, bonded to N and 3 C", "atoms_like_it_with_itself": 1, "bond_lengths_ang": {"N": [1.45], "C": [1.53, 1.53, 1.53]}, "height_over_the_clean_face's_outermost_heavy_atom_ang": -0.1, "binding_energy_eV": {"r²SCAN": 291.19, "HSE06": 291.3, "PBEsol": 291.25}, "shifts": [{"from": "free Mo(NtBu)2(NMe2)2's C bonded to N and 3 C", "eV": {"r²SCAN": 0.2, "HSE06": 0.2, "PBEsol": 0.14}, "initial-state_part_in_r²SCAN_eV": 0.73, "final-state_part_in_r²SCAN_eV": -0.53}], "in_r²SCAN": {"bader_charge_without_and_with_the_hole_e": [0.41, -0.69], "species'_gain_of_bader_electrons_with_the_hole": 0.13, "correction_for_the_hole's_images_already_included_eV": 2.42}}, {"line": "C 1s", "atom": "C4", "which_is": "C in C8H18MoN2, bonded to N and 3 C", "atoms_like_it_with_itself": 1, "bond_lengths_ang": {"N": [1.44], "C": [1.53, 1.53, 1.53]}, "height_over_the_clean_face's_outermost_heavy_atom_ang": 3.1, "binding_energy_eV": {"r²SCAN": 291.72, "HSE06": 291.83, "PBEsol": 291.79}, "shifts": [{"from": "free Mo(NtBu)2(NMe2)2's C bonded to N and 3 C", "eV": {"r²SCAN": 0.73, "HSE06": 0.74, "PBEsol": 0.68}, "initial-state_part_in_r²SCAN_eV": 1.15, "final-state_part_in_r²SCAN_eV": -0.42}], "in_r²SCAN": {"bader_charge_without_and_with_the_hole_e": [0.43, -0.65], "species'_gain_of_bader_electrons_with_the_hole": 0.14, "correction_for_the_hole's_images_already_included_eV": 2.63}}, {"line": "C 1s", "atom": "C5", "which_is": "C in C8H18MoN2, bonded to 3 H and C", "atoms_like_it_with_itself": 6, "bond_lengths_ang": {"H": [1.09, 1.09, 1.09], "C": [1.53]}, "height_over_the_clean_face's_outermost_heavy_atom_ang": 0.9, "binding_energy_eV": {"r²SCAN": 289.99, "HSE06": 290.03, "PBEsol": 289.97}, "shifts": [{"from": "free Mo(NtBu)2(NMe2)2's C bonded to 3 H and C", "eV": {"r²SCAN": 0.11, "HSE06": 0.11, "PBEsol": 0.06}, "initial-state_part_in_r²SCAN_eV": 0.6, "final-state_part_in_r²SCAN_eV": -0.49}], "in_r²SCAN": {"bader_charge_without_and_with_the_hole_e": [0.05, -1.11], "species'_gain_of_bader_electrons_with_the_hole": 0.1, "range_of_the_like_atoms'_initial-state_shifts_from_this_one_eV": [-0.27, 0.33], "correction_for_the_hole's_images_already_included_eV": 2.47}}, {"line": "O 1s", "atom": "O6", "which_is": "surface O bonded to Si, and to Mo of the species", "atoms_like_it_with_itself": 1, "bond_lengths_ang": {"Si": [1.61], "species Mo": [1.97]}, "height_over_the_clean_face's_outermost_heavy_atom_ang": -0.4, "binding_energy_eV": {"r²SCAN": 536.77, "HSE06": 536.77, "PBEsol": 536.83}, "shifts": [{"from": "the substrate's own line", "eV": {"r²SCAN": -1.44, "HSE06": -1.39, "PBEsol": -1.34}, "initial-state_part_in_r²SCAN_eV": -0.59, "final-state_part_in_r²SCAN_eV": -0.85}], "in_r²SCAN": {"bader_charge_without_and_with_the_hole_e": [-1.41, -0.82], "correction_for_the_hole's_images_already_included_eV": 2.37}}, {"line": "O 1s", "atom": "O7", "which_is": "surface O bonded to Si, and to Mo of the species", "atoms_like_it_with_itself": 1, "bond_lengths_ang": {"Si": [1.62], "species Mo": [1.98]}, "hydrogen_bonds": ["accepted from O, 1.98 Å from the H"], "height_over_the_clean_face's_outermost_heavy_atom_ang": -0.6, "binding_energy_eV": {"r²SCAN": 537.25, "HSE06": 537.25, "PBEsol": 537.31}, "shifts": [{"from": "the substrate's own line", "eV": {"r²SCAN": -0.96, "HSE06": -0.92, "PBEsol": -0.85}, "initial-state_part_in_r²SCAN_eV": -0.09, "final-state_part_in_r²SCAN_eV": -0.87}], "in_r²SCAN": {"bader_charge_without_and_with_the_hole_e": [-1.44, -0.85], "correction_for_the_hole's_images_already_included_eV": 2.37}}], "agreement_of_the_functionals": {"shifts_whose_sign_they_agree_on": 6, "shifts_whose_sign_they_disagree_on": 0, "other_shifts_within_0.1_eV_of_zero_in_one_or_more": 1, "their_mean_span": "0.08 eV, or 9% of the shifts' mean size"}, "clean_face's_top_atoms'_binding_energies_in_r²SCAN_eV": ["O bonded to H and Si, 0.0 Å deep: 537.80", "O bonded to H and Si, 0.4 Å deep: 538.92", "O bonded to 2 Si, 2.8 Å deep: 538.15"], "structure": {"about": "In Å, with z along the outward normal. The atoms with lines are numbered, and the rest of the species and the slab's nearest atoms follow.", "cell_ang": [[12.048, 0.0, 0.0], [-0.184, 12.041, 0.0], [0.0, 0.0, 25.0]], "atoms": ["Mo1 0.00 0.00 0.00", "N2 1.68 0.00 -0.44", "C3 3.09 0.02 -0.10", "C4 -0.04 0.23 3.14", "C5 3.36 1.17 0.86", "O6 -0.73 -1.79 -0.39", "O7 -0.75 1.73 -0.59", "C 3.45 -1.33 0.53", "C 3.91 0.23 -1.38", "H 2.78 1.05 1.78", "H 3.10 2.12 0.40", "H 4.43 1.19 1.12", "H 3.26 -2.14 -0.17", "H 4.51 -1.34 0.78", "H 2.87 -1.50 1.43", "H 3.65 1.17 -1.86", "H 3.74 -0.59 -2.09", "H 4.97 0.25 -1.12", "C 0.18 1.71 3.47", "C 1.10 -0.63 3.68", "C -1.38 -0.26 3.72", "N -0.14 0.10 1.71", "H 1.12 2.06 3.05", "H -0.63 2.31 3.07", "H 0.21 1.84 4.56", "H 0.97 -1.67 3.38", "H 2.07 -0.28 3.30", "H 1.12 -0.58 4.77", "H -2.20 0.33 3.33", "H -1.36 -0.16 4.81", "H -1.55 -1.30 3.47", "Si -1.60 -2.32 -1.63", "Si -0.68 3.15 -1.38", "H -2.70 1.66 -0.27", "O 1.83 1.35 -3.61", "O -1.25 -1.26 -2.81", "O -2.15 3.83 -1.39", "O 2.03 -1.32 -3.97", "O -3.18 -2.18 -1.32", "O -0.23 2.87 -2.93", "O -4.75 -0.42 0.00", "O -1.29 -3.87 -2.12", "O 0.34 4.28 -0.74", "H -4.47 0.51 -0.10", "O -4.79 -0.42 -2.66", "O -3.62 1.88 -0.51", "O -5.72 -2.47 -1.25", "Si -4.58 -1.33 -1.30", "O -7.20 -4.59 -1.24", "O 3.05 -3.67 -2.89", "O 2.06 3.96 -2.56", "Si 1.28 2.89 -3.52", "Si -3.65 3.22 -1.44", "Si 1.41 0.07 -4.55", "Si 2.12 -2.96 -4.03"]}, "run_times": ["the ground state of a slab in VASP, in PBEsol and then r²SCAN and then HSE06, with its answer to a field (128 atoms): 853 s on 16 vCPUs (Intel Xeon).", "a core hole of a slab in VASP, in PBEsol and then r²SCAN and then HSE06, 7 runs (128 atoms): 701 to 970 s each on 16 vCPUs (AMD EPYC, Intel Xeon)."]}